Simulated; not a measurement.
{"formula": "C10H12N2O2", "space_group": "P-1", "property": "orbital make-up of the electronic states", "method": {"name": "r²SCAN+rVV10, with Löwdin's projections of the states", "program": "our DFT code", "known_error": "In our tests on 61 crystals, our DFT code and VASP agreed within 0.05 eV on a centre and 1 point on a share nine times in ten, but another choice of orbitals often changes a share by 10 to 60% of itself, and typically moves a centre by 0.1 eV, or by 0.3 for an early metal's d and 0.7 for a metal's p."}, "notes": ["Our DFT code projects the states on free atoms' orbitals, made orthogonal by Löwdin's method, and our own script averages over energy, so counts and shares are approximate.", "A shell's centre is the mean energy of the middle 80% of its filled states, over all its element's atoms, and its marks are the means around their 10% and 90% points. Its count includes its share of the bonds, so a formally empty shell has one too.", "Energies are from the valence-band top, and states are counted down to −12 eV. A shell may have gaps between its marks, so its centre is a mean and needn't be a level. Weight in a distant band can pull a mark far out, and the centre too.", "The shares of the highest filled and the lowest empty state are means over any states that are degenerate with them. Those within 0.3 eV can differ, since a flatter band nearby can outweigh that state.", "The rest of the states lies in shells that aren't named, such as most elements' outer s, or in no orbital, as between the atoms.", "The remaining notes are on the crystal's structure and ground state.", "In a crystal of molecules, the gap in r²SCAN+rVV10 was typically 35 to 45% narrower than by G₀W₀ in our tests."], "caution": "Some of these results are doubtful; see the notes after them.", "structure": {"cell": {"a": 5.254, "b": 7.996, "c": 11.089, "alpha": 78.23, "beta": 77.26, "gamma": 90.31}, "sites": [["C", "2i", 0.0307, 0.2768, 0.3428], ["C", "2i", 0.1342, 0.7071, 0.2845], ["C", "2i", 0.2586, 0.1973, 0.2831], ["C", "2i", 0.2724, 0.3728, 0.9498], ["C", "2i", 0.3063, 0.6331, 0.3707], ["C", "2i", 0.2972, 0.9495, 0.8344], ["C", "2i", 0.3408, 0.2314, 0.1499], ["C", "2i", 0.3774, 0.9864, 0.7032], ["C", "2i", 0.4019, 0.0865, 0.354], ["C", "2i", 0.4378, 0.8426, 0.9081], ["H", "2i", 0.072, 0.3247, 0.6718], ["H", "2i", 0.0941, 0.6583, 0.7167], ["H", "2i", 0.1884, 0.6573, 0.1986], ["H", "2i", 0.1311, 0.4579, 0.9157], ["H", "2i", 0.1219, 1.0032, 0.8803], ["H", "2i", 0.1629, 0.8466, 0.2616], ["H", "2i", 0.2691, 0.2546, 0.9152], ["H", "2i", 0.2692, 0.072, 0.6466], ["H", "2i", 0.3476, 0.5864, 0.5541], ["H", "2i", 0.3323, 0.0572, 0.4557], ["H", "2i", 0.374, 0.8167, 1.01], ["H", "2i", 0.467, 0.4356, 0.9151], ["O", "2i", 0.1976, 0.3403, 0.0848], ["O", "2i", 0.5057, 0.5584, 0.3342], ["N", "2i", 0.0203, 0.7277, 0.5374], ["N", "2i", 0.2398, 0.6496, 0.4927]], "relaxed_in": "r²SCAN+rVV10", "starting_structure": "a measured one from the Crystallography Open Database"}, "values": {"filled_shells": {"C 2p": {"electrons_per_atom": 2.8, "centre_eV": -5.29, "lower_mark_eV": -9.3, "upper_mark_eV": -1.5}, "H 1s": {"electrons_per_atom": 0.7, "centre_eV": -5.92, "lower_mark_eV": -9.8, "upper_mark_eV": -3.1}, "O 2p": {"electrons_per_atom": 4.4, "centre_eV": -4.14, "lower_mark_eV": -7.8, "upper_mark_eV": -0.9}, "N 2p": {"electrons_per_atom": 3.5, "centre_eV": -5.42, "lower_mark_eV": -10.4, "upper_mark_eV": -0.8}}, "shares_within_0.3_eV_of_the_valence_band_top_percent": {"C 2p": 50, "N 2p": 28, "O 2p": 20, "H 1s": 1, "the rest": 1}, "shares_within_0.3_eV_of_the_conduction_band_bottom_percent": {"C 2p": 68, "N 2p": 21, "O 2p": 5, "H 1s": 2, "the rest": 4}, "shares_of_the_highest_filled_state_percent": {"C 2p": 51, "N 2p": 28, "O 2p": 19, "H 1s": 1, "the rest": 1}, "shares_of_the_lowest_empty_state_percent": {"C 2p": 72, "N 2p": 18, "O 2p": 5, "H 1s": 1, "the rest": 4}}, "ground_state": {"method": "r²SCAN+rVV10", "program": "our DFT code", "energy_above_hull_meV_per_atom": 220, "magnetic_order": "none"}, "notes_on_the_results": {"notes": ["What a shell has below the lowest energy that is counted, as in the 2s bands of N, O and F, is left out, so its count can be short. That limit may run through a band here, so the marks and centres of N 2p may depend on it.", "The remaining notes are on the crystal's structure and ground state.", "Its volume ends 9% smaller than in the measured structure from which it began. The calculation leaves out thermal and zero-point expansion."]}, "run_times": {"this_property": ["Our DFT code, r²SCAN+rVV10 single point with density of states (52 atoms, 60 k-points, 462-point k-mesh for the density of states): 1.8 min on 16 vCPUs (AMD EPYC)."]}}